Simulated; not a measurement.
{"formula": "Mg4CdTe5", "space_group": "P3m1", "property": "refractive index and optical absorption", "method": {"name": "r²SCAN+rVV10 by independent particles, moved to HSE06's gap, without excitons, local fields, phonons or spin–orbit coupling", "program": "dft", "known_error": "In our tests on 54 crystals with direct gaps over 1.2 eV, it missed the refractive index measured below the gap by 3% on average, while Abbe numbers were about a quarter too high, and absorption near the edge was often only half the measured."}, "notes": ["If p, d or f levels of Te form a band edge, spin–orbit coupling mixes them, which can shrink the spread between polarisations.", "The onsets share the error of HSE06's gap. In our tests on 150 semiconductors to which it gave 1 to 4 eV, HSE06 missed the measured gap by 0.3 eV on average, and was up to about 1 eV too narrow in ionic ones.", "The remaining notes are on the crystal's structure and ground state.", "The gap in r²SCAN+rVV10 is typically 20 to 30% too narrow, by our tests.", "With spin–orbit coupling a gap in r²SCAN+rVV10 is usually too narrow, so it needn't be nearer the real one than the gap without."], "caution": "Some of these results are doubtful; see the notes after them.", "values": {"refractive_index_at_long_wavelengths": 2.33, "electronic_permittivity": 5.45, "refractive_index_at_589_nm": 2.5, "birefringence_at_long_wavelengths": 0.013, "birefringence_at_589_nm": 0.001, "abbe_number": null, "onset_of_direct_absorption_at_1_per_μm_eV": 2.5, "onset_above_band_gap_eV": 0.01, "onset_of_direct_absorption_at_10_per_μm_eV": 3.84, "direct_absorption_at_589_nm_per_μm": 0, "efficiency_of_an_ideal_solar_cell_0.5_μm_thick_by_direct_absorption_percent": 11.5}, "structure": {"cell": {"a": 4.57, "c": 37.234}, "sites": [["Mg", "1a", 0, 0, 0], ["Mg", "1a", 0, 0, 0.199], ["Mg", "1a", 0, 0, 0.3981], ["Mg", "1a", 0, 0, 0.5997], ["Mg", "1a", 0, 0, 0.8012], ["Mg", "1b", "1/3", "2/3", 0.0995], ["Mg", "1b", "1/3", "2/3", 0.2986], ["Mg", "1b", "1/3", "2/3", 0.9005], ["Cd", "1b", "1/3", "2/3", 0.498], ["Cd", "1b", "1/3", "2/3", 0.6995], ["Te", "1a", 0, 0, 0.124], ["Te", "1a", 0, 0, 0.323], ["Te", "1a", 0, 0, 0.5247], ["Te", "1a", 0, 0, 0.7261], ["Te", "1a", 0, 0, 0.925], ["Te", "1b", "1/3", "2/3", 0.0245], ["Te", "1b", "1/3", "2/3", 0.2235], ["Te", "1b", "1/3", "2/3", 0.4221], ["Te", "1b", "1/3", "2/3", 0.6236], ["Te", "1b", "1/3", "2/3", 0.8254]], "relaxed_in": "r²SCAN+rVV10", "starting_structure": "a calculated one from the Alexandria database"}, "ground_state": {"method": "r²SCAN+rVV10", "program": "dft", "energy_above_hull_meV_per_atom": 1, "magnetic_order": "none"}, "notes_on_the_results": {"notes": ["Every transition is moved up by 0.37 eV, which makes the least direct gap 2.49 eV, as in HSE06. That is also its band gap.", "The transition across r²SCAN+rVV10's least direct gap, at Γ, is allowed: its Kane energy 2|p|²/m is 7.19 eV, as a mean over polarisations (11 across c and 0.00 along c). That is summed over the 2 transitions within about 0.03 eV of the lowest.", "Some polarisation reaches 1 per μm at 2.49 eV, and at 2.79 eV all of them do, a spread of 0.29 eV. By axis, it is first reached at 2.49 eV across c and 2.79 eV along c.", "Up to 9 eV, the mean ε₂, smoothed, has a peak of 14 at 5.4 eV.", "The mean index rises by 0.1810 from 656 to 486 nm, for an Abbe number of 8.3, which doesn't count, since the crystal absorbs at or near those wavelengths.", "Sunlight (AM1.5G) offers 6.3 mA/cm² above the band gap of 2.49 eV, of which a film 500 nm thick on a mirror, with no reflection at its front, absorbs 5.7. With only the radiative loss of a perfect absorber with that gap, a film's efficiency would be 11.5%.", "Spin–orbit coupling, which is left out, narrows the least direct gap by 0.29 eV, and may move the onsets by as much.", "The remaining notes are on the crystal's structure and ground state.", "The ground state's band edges weren't searched for again with spin–orbit coupling, so its gap with that may be too wide."]}, "run_times": {"this_property": ["HSE06 single point (20 atoms, 25 k-points): 45 s on 16 vCPUs (Intel Xeon).", "r²SCAN+rVV10 single point with independent-particle optics, 2 runs (20 atoms, 36 k-points): 77 s (1 k-point for the optics, 40 empty bands) and 22 min (116 empty bands) on 4 vCPUs (AMD EPYC).", "Together these used 1.7 vCPU-hours."]}}